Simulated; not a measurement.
{"formula": "Pt3Sb", "space_group": "Cmmm", "property": "electric field gradients and quadrupole couplings", "method": {"name": "r²SCAN", "program": "dft", "known_error": "These runs use's own PAW data, which differ from the ground state's."}, "notes": ["The gradients are for atoms at rest. Vzz is the tensor's principal value of largest size. A coupling is the size of eQVzz/h, for the isotope's tabulated quadrupole moment Q (Stone, IAEA, INDC(NDS)-0833, 2021). A site's number counts its element's sites in the structure's order.", "Spin–orbit coupling is left out, which can move the gradients at and beside Pt and Sb. In our tests it moved some heavy elements' by next to nothing, and Bi's in Bi₂Se₃ by over half."], "caution": "Some of these results are doubtful; see the notes after them.", "structure": {"cell": {"a": 5.455, "b": 6.98, "c": 3.567}, "sites": [["Pt", "2a", 0, 0, 0], ["Pt", "4f", 0.25, 0.25, 0.5], ["Sb", "2b", 0.5, 0, 0]], "relaxed_in": "r²SCAN", "starting_structure": "a calculated one from the Alexandria database"}, "values": {"sites": {"Pt1": {"Vzz_1e21_V_per_m2": 14.3, "asymmetry": 1.0}, "Pt2": {"Vzz_1e21_V_per_m2": -25.7, "asymmetry": 0.2, "Vzz_axis": "at 26° to its shortest bond (to Pt)"}, "Sb": {"Vzz_1e21_V_per_m2": -4.54, "asymmetry": 0.21, "isotope": "121Sb", "quadrupole_coupling_size_MHz": 59.6, "highest_NQR_line_MHz": 17.7}}}, "ground_state": {"method": "r²SCAN", "program": "dft", "energy_above_hull_meV_per_atom": 122, "magnetic_order": "none"}, "notes_on_the_results": {"notes": ["By Löwdin's projections in the DFT code, Pt1's d orbitals hold 9.07 electrons, and dxy + dx²−y² − (dxz + dyz)/2 − dz² is +0.10, with z along the axis of Vzz; Pt2's d orbitals hold 9.07 electrons, and dxy + dx²−y² − (dxz + dyz)/2 − dz² is +0.02, with z along the axis of Vzz. These counts move charge from anions to cations, so they compare only between sites with like neighbours, and to about 0.03 electron. A positive imbalance makes Vzz more positive, but uneven p orbitals, which aren't counted, often outweigh it.", "The gradient at Pt1 and Pt2 is what is left of large parts that cancel.", "At Sb, a coarser mesh of k-points may change the gradient by up to a quarter, or by 0.04 × 10²¹ V/m² where it is small.", "We haven't compared a gradient at Pt1 and Pt2 with measurement, so the known error doesn't cover it.", "Where the asymmetry is near 1, Vzz's sign and axis say little.", "The remaining notes are on the crystal's structure and ground state.", "Another structure of this formula, one from the Materials Project in space group I4/mmm, lies 43 meV per atom below the crystal."]}, "run_times": {"this_property": ["r²SCAN single point with electric field gradients (4 atoms, 14,994 k-points): 54 s on 16 vCPUs (Intel Xeon).", "r²SCAN single point with electric field gradients on a coarser k-mesh as a check (4 atoms, 5,850 k-points): 65 s on 4 vCPUs (Intel Xeon).", "r²SCAN single point (4 atoms, 3,072 k-points): 36 s on 4 vCPUs (Intel Xeon).", "Together these used 21 vCPU-minutes."]}}